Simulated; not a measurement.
{"molecule": "NMe", "what": "How methylnitrogen ionises, takes up an electron and breaks into ions, in the gas", "formula": "CH3N", "ligands": {"Me": "methyl"}, "about": "Each species is calculated as one molecule in vacuum, in its lowest form found. Molecules are chosen to fill series, and some have never been made.", "series": ["The ions of MMe, in the gas", "The ions of NX, in the gas", "Ions by the loss of Me from MMe, in the gas", "Ions by the loss of X from NX, in the gas"], "method": {"program": "PySCF 2.15.1, with density fitting. Our own code converges most of its orbitals, by direct minimisation, moves the atoms, and does some of its sums in a faster order.", "structures": "Relaxed in ωB97X-D3(BJ) and def2-TZVP (def2-SVP on C and H past 12 atoms), with core potentials beyond Kr, and with diffuse s and p functions for an anion. Differences of its forces gave the harmonic vibrations. Hirshfeld's charges and spins rest on spherical, spin-restricted Hartree–Fock atoms in their ground configurations, with fractional fillings.", "search": "A neutral's shapes, conformers and spins were searched with the learned potential OrbMol-v2, and then with DFT. Each ion was relaxed in its likely spins, first in def2-SVP, from the neutral's structure, from forms that the potential proposed and, with up to 8 atoms, from stretched and bent ones. It's the lowest form that any start reached, even if its bonds changed. Other isomers weren't searched for, and may lie lower.", "energies": "Differences of single points on those structures, with all electrons and scalar relativity (X2C), in x2c-TZVPPall with diffuse s, p and d functions (on H, x2c-TZVPall with a diffuse s). Each electronic state is the lowest found in ωB97X-D3(BJ), and the other methods start from it. Open shells are unrestricted, and so is a singlet where that was found to lower it. The main method is ωB97M-V, whose VV10 term is added after convergence, and B2GP-PLYP is a double hybrid. Each species has the spin that is lowest in ωB97M-V, unless all three other functionals put another lower. PBE0, and r²SCAN more so, tend to spread a hole or an extra electron too widely, which makes such ions too stable. An anion counts only if it holds its electron, in ωB97M-V and at its own structure, since the energy of one that doesn't depends on the basis.", "CCSD(T)": "On BHandHLYP's determinant of the same state, in x2c-QZVPPall with diffuse s to f functions (on H, x2c-TZVPPall with diffuse s and p). The empty orbitals are cut to the natural ones with fillings over about 10⁻⁴, and MP2 adds the rest. The valence is correlated, with the outer core of groups 1 to 12 and the filled d shell of groups 13 and 14. It isn't extrapolated to a complete basis.", "shared_terms": "Every method's value includes the same spin–orbit shift, from two-component X2C with Boettger's screening, in a split-valence basis, with 30% exact and 70% non-collinear Slater exchange, whose spin part is scaled where a transition metal's spin would otherwise change. In tests that scaling itself lowered a state by up to 0.14 eV (2% of an ionisation energy), and which states had it isn't recorded. The shift can also miss much of a degenerate level's lowering, which matters most in small radicals of heavy metals. Adiabatic values and thresholds are for 0 K, with the same unscaled zero-point energies. Vertical ones have none. An affinity is positive where the anion lies below the neutral.", "neutrals_whose_search_was_refined_in_PBE0-D3(BJ)_in_dft": ["CH3"]}, "checks_against_measurements": ["On 58 measured vertical ionisation energies of main-group molecules (all closed-shell, and mostly halides, hydrides and organics), ωB97M-V is off by a mean of 0.14 eV (1.3%), which passes the limit of 3% that was set beforehand, as do its trends. It had no case like this one, so this counts as unchecked.", "On 34 measured adiabatic ionisation energies of main-group molecules (mostly small hydrides, halides and alkyls, and none of Ga, In, Sn or Zn), ωB97M-V is off by a mean of 0.16 eV (1.6%), which passes the limit of 3% that was set beforehand, as do its trends. It had no case like this one, so this counts as unchecked.", "On 16 measured thresholds of dissociative ionisation (of halomethanes, three hydrides and three carbonyls), ωB97M-V is off by a mean of 0.25 eV (2.1%), which passes the limit of 3% that was set beforehand, as do its trends. It had no case like this one, so this counts as unchecked.", "Vertical affinities and the other thresholds have no check of their own."], "check_of_the_search": "120 of these molecules, of up to 25 atoms, were drawn at random and calculated again from other starts, with twice the search. Of 63 main-group ones, 59 kept their ionisation energies and adiabatic affinity within 0.05 eV (about 0.5% of an ionisation energy), and in 1 a value changed by over 0.2 eV or only one search found the ion. Of 57 with a transition metal, 54 kept their ionisation energies and adiabatic affinity within 0.05 eV (about 0.5% of an ionisation energy), and in none a value changed by over 0.2 eV or only one search found the ion.", "check_in_a_second_code": "Psi4 1.11 repeated ωB97M-V's single points for 56 small molecules drawn at random, from its own first guess and with no search for the electronic state. Of 99 adiabatic ionisation energies and affinities, 88 agree within 0.02 eV (about 0.2% of an ionisation energy, or 1% of an affinity), and 9 differ by over 0.1 eV. In 8 of those Psi4's total energies are the higher, as they would be if it stopped in a higher state. The median difference is 0.3 meV. ", "ionisation": {"vertical_ionisation_energy": {"eV": {"ωB97M-V": 10.92, "PBE0-D3(BJ)": 11.06, "r²SCAN-D4": 11.05, "B2GP-PLYP-D3(BJ)": 11.1, "CCSD(T)": 11.04}, "agreement": "They agree on its sign, and span 0.18 eV (2% of ωB97M-V's).", "of_which_eV": {"spin–orbit": 0.0}}, "adiabatic_ionisation_energy": {"the_ion_is": "rearranged", "eV": {"ωB97M-V": 7.56, "PBE0-D3(BJ)": 7.65, "r²SCAN-D4": 7.64, "B2GP-PLYP-D3(BJ)": 7.61, "CCSD(T)": 7.6}, "agreement": "They agree on its sign, and span 0.09 eV (1% of ωB97M-V's).", "of_which_eV": {"zero-point": -0.02, "spin–orbit": 0.0}}, "the_ion's_relaxation_from_the_neutral's_structure_in_ωB97M-V_eV": -3.34, "the_orbital_that_is_emptied_in_ωB97M-V": {"percent_on": {"N 2p": 79, "H 1s": 15, "C 2p": 5}, "rms_radius_Å": 1.2, "without_that_electron_it_is_a": "doublet"}, "notes": ["NMe⁺ has 1 stretched or broken C–H bond (2.18 Å) and 1 new N–H contact at a bonding distance (1.02 Å).", "A spectrum is unlikely to show the adiabatic value, since that form is so unlike the neutral, and a barrier may lie between them.", "In the search's def2-SVP, the lowest form with the neutral's bonds is a quartet 4.5 eV higher, which may not be a minimum."]}, "attachment": {"notes": ["At the neutral's structure, NMe⁻ isn't bound in these calculations, so no vertical affinity is given.", "The lowest form found of NMe⁻ doesn't hold its electron in ωB97M-V."]}, "breaking": {"a_threshold_is": "The least energy that an electron has to bring, for two parts at rest in their lowest forms. An ion can appear later than that, since no barrier or rate of breaking is calculated, and attachment happens only at the molecule's resonances, which aren't calculated either. A negative threshold means that the step gives out energy. To break a bond into neutrals or an ion pair, an electron usually has to excite the molecule first, which can take several eV more than the energy given. Only the breaks that are listed were calculated, and another, such as one within a ligand or the loss of H2 or HX, may need less.", "breaks": [{"parts": [{"species": "N", "name": "nitrogen atom", "spins": {"N": "quartet", "N⁺": "triplet"}, "in_ωB97M-V_eV": {"adiabatic ionisation energy": 14.53}, "notes": ["The lowest form found of N⁻ doesn't hold its electron in ωB97M-V."]}, {"species": "CH3", "name": "methyl radical", "spins": {"CH3": "doublet", "CH3⁺": "singlet", "CH3⁻": "singlet"}, "in_ωB97M-V_eV": {"adiabatic ionisation energy": 9.74, "adiabatic electron affinity": 0.05}}], "thresholds": [{"bond dissociation energy at 0 K": "NMe → N + CH3", "eV": {"ωB97M-V": 3.24, "PBE0-D3(BJ)": 3.33, "r²SCAN-D4": 3.14, "B2GP-PLYP-D3(BJ)": 3.07, "CCSD(T)": 3.0}, "agreement": "They agree on its sign, and span 0.33 eV (10% of ωB97M-V's).", "of_which_eV": {"zero-point": -0.2, "spin–orbit": 0.0}}, {"dissociative ionisation": "e⁻ + NMe → N⁺ + CH3 + 2 e⁻", "eV": {"ωB97M-V": 17.76, "PBE0-D3(BJ)": 18.02, "r²SCAN-D4": 17.94, "B2GP-PLYP-D3(BJ)": 17.57, "CCSD(T)": 17.5}, "agreement": "They agree on its sign, and span 0.52 eV (3% of ωB97M-V's).", "of_which_eV": {"zero-point": -0.2, "spin–orbit": 0.0}, "dissociation_energy_of_NMe⁺_into_these_in_ωB97M-V_eV": 10.2}, {"dissociative ionisation": "e⁻ + NMe → N + CH3⁺ + 2 e⁻", "eV": {"ωB97M-V": 12.97, "PBE0-D3(BJ)": 13.32, "r²SCAN-D4": 13.29, "B2GP-PLYP-D3(BJ)": 12.84, "CCSD(T)": 12.81}, "agreement": "They agree on its sign, and span 0.51 eV (4% of ωB97M-V's).", "of_which_eV": {"zero-point": -0.16, "spin–orbit": 0.0}, "dissociation_energy_of_NMe⁺_into_these_in_ωB97M-V_eV": 5.41}, {"dissociative attachment": "e⁻ + NMe → N + CH3⁻", "eV": {"ωB97M-V": 3.18, "PBE0-D3(BJ)": 3.4, "r²SCAN-D4": 3.27, "B2GP-PLYP-D3(BJ)": 3.11, "CCSD(T)": 2.95}, "agreement": "They agree on its sign, and span 0.45 eV (14% of ωB97M-V's).", "of_which_eV": {"zero-point": -0.23, "spin–orbit": 0.0}}, {"ion pair": "e⁻ + NMe → N⁺ + CH3⁻ + e⁻", "eV": {"ωB97M-V": 17.71, "PBE0-D3(BJ)": 18.1, "r²SCAN-D4": 18.07, "B2GP-PLYP-D3(BJ)": 17.62, "CCSD(T)": 17.45}, "agreement": "They agree on its sign, and span 0.65 eV (4% of ωB97M-V's).", "of_which_eV": {"zero-point": -0.23, "spin–orbit": 0.0}}]}], "notes": ["In ωB97M-V the lowest dissociative ionisation here is e⁻ + NMe → N + CH3⁺ + 2 e⁻, at 12.97 eV. It's the lowest in the other methods too."]}, "structures": [{"species": "NMe", "spin": "triplet", "⟨S²⟩_in_ωB97M-V": 2.01, "spins_relaxed": ["singlet", "triplet"], "starts_relaxed": {"by the learned potential": 22, "by DFT": 6}, "in_ωB97X-D3(BJ)": {"parts": [{"part": "N", "count": 1, "Hirshfeld_charge_e": -0.12, "Hirshfeld_spin": 1.69}, {"part": "Me", "count": 1, "distances_Å": {"N–C": 1.412}, "Hirshfeld_charge_e": 0.12, "Hirshfeld_spin": 0.31}], "zero_point_energy_eV": 1.013, "harmonic_wavenumbers_cm⁻¹": "965 966 1079 1392 1432 1432 2979 3051 3051", "atoms_Å": "N 0.000 0.000 0.000; C -0.443 0.283 -1.310; H -1.523 0.492 -1.317; H -0.252 -0.571 -1.977; H 0.081 1.162 -1.715"}}, {"species": "NMe⁺", "spin": "doublet", "⟨S²⟩_in_ωB97M-V": 0.76, "spins_relaxed": ["doublet", "quartet"], "starts_relaxed": {"by the learned potential": 14, "by DFT": 5}, "in_ωB97X-D3(BJ)": {"parts": [{"part": "N", "count": 1, "Hirshfeld_charge_e": 0.13, "Hirshfeld_spin": 0.77}, {"part": "Me", "count": 1, "distances_Å": {"N–C": 1.227}, "Hirshfeld_charge_e": 0.87, "Hirshfeld_spin": 0.23}], "zero_point_energy_eV": 0.991, "harmonic_wavenumbers_cm⁻¹": "580 639 990 1078 1353 1748 2972 3089 3535", "atoms_Å": "N 0.000 0.000 0.000; C 0.624 0.781 -0.711; H -0.147 -0.504 0.876; H 0.285 0.993 -1.736; H 1.532 1.278 -0.325"}}], "run_times": ["search over shapes, conformers and spins, with the learned potential OrbMol-v2 (5 atoms): 16 s on 4 vCPUs (AMD EPYC).", "ωB97X-D3(BJ) relaxations of a neutral species, with its vibrations, and its single points in four functionals and with spin–orbit coupling, and its ions at that structure, its Hartree–Fock orbitals and its dipole in small fields, in PySCF, 3 runs (1 to 5 atoms): 31 to 79 s each on 4 vCPUs (AMD EPYC).", "CCSD(T) in a quadruple-zeta basis, in PySCF, 7 runs (1 to 5 atoms): 6 to 23 s each on 4 vCPUs (AMD EPYC).", "search over the ions' shapes, conformers and spins, with the learned potential OrbMol-v2, 2 runs (4 to 5 atoms): 22 to 24 s each on 4 vCPUs (AMD EPYC, Intel Xeon).", "ωB97X-D3(BJ) relaxations of a cation, with its vibrations, and its single points in four functionals and with spin–orbit coupling, in PySCF, 3 runs (1 to 5 atoms): 13 to 72 s each on 4 vCPUs (AMD EPYC).", "ωB97X-D3(BJ) relaxations of an anion, in PySCF, 2 runs (1 to 5 atoms): 15 to 82 s each on 4 vCPUs (AMD EPYC).", "ωB97X-D3(BJ) relaxations of an anion, with its vibrations, and its single points in four functionals and with spin–orbit coupling, in PySCF (4 atoms): 29 s on 4 vCPUs (AMD EPYC)."]}